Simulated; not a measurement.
{"material": "amorphous In₇₄Hf₂₆ oxide", "family": "amorphous oxide semiconductors", "design": {"base": "In", "second": "Hf", "second_percent": 26, "third": null, "third_percent": 0, "fourth": null, "fourth_percent": 0}, "nominal_atomic_percent": {"Hf": 9.89, "In": 28.14, "O": 61.98}, "method": "One cell of this glass, which learned potentials quenched from the melt and DFT then relaxed. One cell's values scatter about the glass's. Springs kept the hot anions from pairing. So fast a quench leaves more disorder than a real glass has, and the composition may really crystallise or unmix. VASP then calculated the cells in r²SCAN+rVV10 at one k-point, without spin. A cell counts as relaxed if no force is over 0.15 eV/Å. A learned potential proposes how the ions follow a strain or a field, and directions in which it slides are pinned. That can leave one cell's modulus a fifth too high. The moduli are Voigt's averages, an upper bound. Neighbours are counted within 1.32 times the cation's usual distance to its three nearest anions, and their means are over the cations. The mean bond length averages each kind of bond's median. The formation energy is from the elements' crystals and molecules, whose runs had their own cutoff and k-meshes, with no correction. The electrons' responses are plain r²SCAN's. ε∞ is from our DFT code, by perturbation theory on a 3×3×3 mesh, with the cells as VASP had relaxed them. The ions' part of κ is VASP's, with Born charges from a finite field at one k-point. The spectrum is VASP's, of independent electrons on a 3×3×3 mesh, with the empty bands raised by HSE06's shift. Tauc's line is fitted where α is 30,000 to 200,000 per cm, and no gap is given where it ends well below the cells' lowest transitions. The index is at 633 nm, from our DFT code's ε∞, with that spectrum's dispersion.", "check_against_measurements": {"summary": "Against measurements on dense films and bulk glasses of oxides and oxynitrides, this method's mean error, and its root-mean-square error in a change, were: density 1% low and 5% (45 cases); Young's modulus 18% low and 21% (29 cases); index 1% high and 3% (34 cases); dielectric constant κ 3% low and 37% (76 cases); Tauc gap 13% low and 23% (31 cases, and 1 with no value). Over amorphous materials of all sorts, they were 1% high and 2% for 50 bond lengths, and 1% high and 13% for 53 coordination numbers. No formation energy or thermal conductivity was compared. Those cases had ε∞ from VASP's finite field at one k-point, so the index and κ with our DFT code's ε∞ haven't been compared with measurements.", "properties": {"density": {"bar": "met", "least_change_taken_as_resolved": "12%"}, "Young's modulus": {"bar": "missed, with an error in a change of 21% (23% among films), against a bar of 11% and 64% for predicting no change", "least_change_taken_as_resolved": "26%"}, "refractive index": {"bar": "missed, with an error in a change of 4.1% among films, against a bar of 3.5% and 19% for predicting no change", "least_change_taken_as_resolved": "7%"}, "dielectric constant κ": {"bar": "missed, with an error in a change of 37% (45% among films), against a bar of 15% and 90% for predicting no change", "least_change_taken_as_resolved": "57%"}, "mean bond length": {"bar": "missed, with an error in a change of 2.7% among films, against a bar of 2% and 22% for predicting no change", "least_change_taken_as_resolved": "4%"}, "mean coordination number": {"bar": "missed, with an error in a change of 13% (15% among films), against a bar of 10% and 69% for predicting no change", "least_change_taken_as_resolved": "17%"}}}, "atoms_in_the_cell": {"Hf": 10, "In": 28, "O": 62}, "density_g_per_cm3": 7.767, "youngs_modulus_gpa": 111.516, "mean_coordination": 5.789, "mean_bond_length_angstrom": 2.14, "formation_energy_ev_per_atom": -2.352, "static_dielectric_constant": 18.052, "refractive_index": 2.164, "bulk_modulus_gpa": 100.864, "shear_modulus_gpa": 42.378, "electronic_dielectric_constant": 4.479, "hse06_gap_between_levels_at_gamma_ev": 2.855, "failures": [], "structure_from_the_learned_potential": {"cubic_cell_side_angstrom": 10.897, "positions_angstrom": {"Hf": [[2.579, 1.128, 7.302], [7.354, 10.206, 2.635], [7.502, 8.884, 10.516], [6.4, 6.377, 7.103], [4.724, 9.106, 8.907], [1.086, 9.218, 7.885], [9.954, 1.697, 7.173], [3.134, 6.297, 6.918], [9.794, 2.428, 3.11], [4.378, 8.866, 1.564]], "In": [[8.437, 3.683, 9.338], [10.211, 0.395, 10.643], [6.395, 0.996, 7.511], [9.595, 6.751, 8.955], [0.971, 8.436, 0.037], [1.356, 3.325, 1.561], [4.054, 0.879, 3.915], [8.647, 4.62, 5.626], [3.387, 1.043, 10.525], [1.466, 3.579, 5.166], [10.109, 10.423, 5.232], [4.725, 3.837, 5.445], [9.897, 8.214, 2.59], [6.79, 6.682, 3.588], [0.88, 3.609, 9.0], [7.988, 9.068, 7.261], [6.428, 5.898, 10.842], [4.63, 3.958, 1.672], [5.204, 3.569, 8.981], [2.795, 5.978, 10.03], [6.602, 1.08, 0.023], [1.309, 0.319, 2.36], [10.69, 6.946, 5.684], [6.96, 2.095, 4.196], [9.242, 5.454, 1.25], [5.43, 9.145, 5.26], [1.899, 6.454, 2.433], [2.324, 8.884, 4.445]], "O": [[8.975, 8.842, 9.099], [8.873, 9.553, 3.885], [6.499, 7.858, 8.522], [7.785, 4.154, 0.423], [10.135, 4.843, 9.561], [4.572, 4.922, 10.509], [0.942, 10.384, 4.187], [0.707, 10.116, 9.681], [3.625, 7.39, 8.696], [0.07, 6.854, 1.22], [3.716, 9.889, 10.613], [2.947, 5.027, 5.304], [7.163, 7.95, 5.694], [0.626, 0.125, 7.013], [2.038, 1.779, 9.154], [3.212, 2.151, 5.556], [5.605, 7.992, 0.058], [5.027, 2.786, 3.467], [0.112, 9.715, 1.427], [8.479, 0.228, 7.043], [10.71, 1.576, 1.386], [6.943, 2.216, 9.146], [8.859, 3.323, 7.211], [10.029, 1.977, 9.231], [2.741, 7.479, 0.654], [8.791, 6.447, 3.154], [6.571, 5.3, 5.252], [4.734, 7.319, 6.229], [6.275, 10.336, 9.583], [8.292, 10.811, 0.284], [0.681, 7.514, 9.04], [0.94, 2.661, 7.003], [3.254, 10.29, 2.609], [9.755, 1.612, 5.066], [1.75, 4.329, 10.738], [0.65, 7.537, 3.848], [5.771, 10.5, 1.408], [4.986, 2.379, 0.177], [8.124, 1.234, 2.646], [5.786, 9.962, 7.169], [3.416, 7.713, 3.139], [6.844, 5.076, 8.776], [2.958, 10.063, 7.977], [5.9, 8.577, 3.183], [2.633, 1.678, 1.449], [0.957, 2.378, 3.574], [8.316, 6.833, 10.665], [6.26, 2.517, 6.085], [2.107, 5.124, 8.171], [6.121, 0.135, 4.226], [8.752, 6.331, 7.017], [10.453, 4.138, 2.228], [4.775, 4.919, 7.319], [8.325, 3.619, 3.857], [1.782, 7.788, 6.36], [4.413, 1.701, 8.2], [2.777, 4.601, 2.46], [10.735, 4.94, 5.374], [10.202, 8.763, 6.584], [8.058, 8.647, 1.549], [5.851, 5.634, 2.024], [3.618, 10.257, 5.341]]}}, "structure_relaxed_by_dft": {"cubic_cell_side_angstrom": 10.86, "positions_angstrom": {"Hf": [[2.65, 1.098, 7.169], [7.31, 10.185, 2.608], [7.473, 8.833, 10.481], [6.39, 6.362, 7.098], [4.698, 9.062, 8.854], [1.079, 9.204, 7.873], [9.969, 1.707, 7.132], [3.114, 6.29, 6.908], [9.754, 2.437, 3.086], [4.355, 8.776, 1.587]], "In": [[8.417, 3.66, 9.311], [10.14, 0.364, 10.6], [6.417, 1.034, 7.415], [9.599, 6.718, 8.945], [1.027, 8.422, 0.07], [1.363, 3.278, 1.56], [4.019, 0.904, 3.801], [8.605, 4.597, 5.601], [3.3, 0.96, 10.518], [1.484, 3.596, 5.105], [10.017, 10.398, 5.232], [4.723, 3.861, 5.39], [9.853, 8.185, 2.584], [6.764, 6.688, 3.587], [0.904, 3.553, 8.95], [7.979, 9.033, 7.25], [6.408, 5.874, 10.808], [4.609, 3.954, 1.633], [5.159, 3.542, 8.938], [2.761, 5.94, 10.026], [6.536, 1.072, 0.013], [1.254, 0.296, 2.381], [10.624, 6.927, 5.66], [6.938, 2.117, 4.129], [9.206, 5.437, 1.284], [5.392, 9.163, 5.255], [1.886, 6.402, 2.496], [2.321, 8.871, 4.47]], "O": [[8.988, 8.839, 9.101], [8.804, 9.531, 3.867], [6.521, 7.844, 8.521], [7.762, 4.12, 0.434], [10.134, 4.802, 9.52], [4.554, 4.902, 10.478], [0.886, 10.319, 4.195], [0.764, 10.112, 9.68], [3.634, 7.325, 8.716], [0.082, 6.834, 1.219], [3.654, 9.778, 10.586], [2.942, 5.073, 5.26], [7.13, 7.924, 5.672], [0.634, 0.12, 6.976], [2.092, 1.744, 9.058], [3.225, 2.196, 5.449], [5.589, 7.946, 0.075], [5.032, 2.795, 3.394], [0.066, 9.683, 1.416], [8.49, 0.228, 6.995], [10.668, 1.58, 1.355], [6.921, 2.193, 9.105], [8.861, 3.328, 7.197], [10.006, 1.951, 9.19], [2.759, 7.418, 0.723], [8.778, 6.429, 3.201], [6.523, 5.305, 5.237], [4.713, 7.384, 6.303], [6.219, 10.277, 9.577], [8.222, 10.75, 0.32], [0.71, 7.496, 9.039], [0.99, 2.632, 6.932], [3.188, 10.18, 2.621], [9.69, 1.637, 5.034], [1.801, 4.229, 10.691], [0.64, 7.525, 3.851], [5.689, 10.494, 1.422], [4.897, 2.346, 0.114], [8.091, 1.246, 2.596], [5.805, 9.953, 7.147], [3.426, 7.643, 3.21], [6.818, 5.052, 8.75], [2.975, 10.001, 7.94], [5.856, 8.577, 3.181], [2.657, 1.623, 1.517], [0.941, 2.331, 3.563], [8.308, 6.796, 10.635], [6.303, 2.58, 6.022], [2.083, 5.109, 8.143], [6.084, 0.158, 4.205], [8.703, 6.315, 7.011], [10.462, 4.157, 2.247], [4.757, 4.924, 7.287], [8.293, 3.656, 3.797], [1.765, 7.78, 6.364], [4.433, 1.728, 8.013], [2.766, 4.551, 2.482], [10.704, 4.923, 5.377], [10.155, 8.731, 6.583], [7.983, 8.574, 1.563], [5.825, 5.636, 2.022], [3.566, 10.347, 5.358]]}}, "run_times": ["r²SCAN response to a field in our DFT code, 3 runs (100 atoms): 33 to 38 s each on one H100."]}